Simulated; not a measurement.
{"formula": "Ba3Rh4Ge16", "space_group": "I4/mmm", "property": "plasma frequency and Fermi velocity", "method": {"name": "r²SCAN", "program": "The DFT code and BoltzTraP2 26.3.1", "known_error": "In our tests on 28 metals, its plasma frequencies missed the measured ones by 13% in the median and were mostly too high, most of all in the magnets Fe and FeSn, at 1.7 and 2.6 times the measured."}, "notes": ["BoltzTraP2 interpolated the bands from 2208 irreducible k-points. The sums over the Fermi surface are at 300 K, without spin–orbit coupling. The plasma frequency is Drude's, unscreened. All electrons are taken to have one mean free path λ, which isn't calculated. Correlations that make electrons heavier are left out."], "structure": {"cell": {"a": 6.569, "c": 22.178}, "sites": [["Ba", "2a", 0, 0, 0], ["Ba", "4d", 0, 0.5, 0.25], ["Rh", "8g", 0, 0.5, 0.0887], ["Ge", "4e", 0, 0, 0.197], ["Ge", "4e", 0, 0, 0.3105], ["Ge", "8j", 0.2278, 0.5, 0], ["Ge", "16m", 0.2428, 0.2428, 0.1298]], "relaxed_in": "r²SCAN", "starting_structure": "a measured one from the Crystallography Open Database"}, "values": {"plasma_frequency_eV": 3.07, "rms_fermi_velocity_1e5_m_per_s": 3.98, "resistivity_times_mean_free_path_1e-16_ohm_m2": 22.3, "lowest_plasma_frequency_eV": 2.47, "highest_plasma_frequency_eV": 3.34, "resistivity_times_mean_free_path_along_best_axis_1e-16_ohm_m2": 19.1, "resistivity_times_mean_free_path_along_worst_axis_1e-16_ohm_m2": 33.3}, "ground_state": {"method": "r²SCAN", "program": "dft", "energy_above_hull_meV_per_atom": 33, "magnetic_order": "none"}, "notes_on_the_results": {"notes": ["The plasma frequency is 3.34 eV in the ab plane and 2.47 along c, with a root mean square of 3.07. On their own k-mesh, these sums have 0.47 states per eV and atom at the Fermi level.", "The resistivity times λ is 19.1 × 10⁻¹⁶ Ω m² in the ab plane and 33.3 along c, with a harmonic mean of 22.3."]}, "run_times": {"this_property": ["r²SCAN single point with band energies, 13 runs (23 atoms, 100 k-points): from 20 s (bands at 20 k-points) to 2.9 min (bands at 320 k-points) on 16 vCPUs, summing to 19 min.", "BoltzTraP2, band interpolation and Boltzmann transport, 6 runs (23 atoms): from 4 s (7 bands, 20 irreducible k-points) to 46 s (8 bands, 2,208 irreducible k-points) on 4 vCPUs (AMD EPYC), summing to 69 s.", "Together these used 5.1 vCPU-hours."]}}